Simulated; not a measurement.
{"formula": "Ti3V13", "space_group": "Amm2", "property": "magnetic ground state among collinear orders", "method": {"name": "r²SCAN", "program": "dft", "known_error": "On metals of V to Ni other than oxides and halides in our tests, it told rightly whether a magnet has a net moment or is an antiferromagnet in 82 of 96, made strong magnets' net moments 14% too large on average, and gave moments to 13 of 22 that have no magnetic order. Its competing phases and elements may have used any of our builds. Put on one zero, their energies agreed within 0.13 meV per atom in nine of ten, but about one magnetic run in fifty ended in another state."}, "notes": ["The moments are spins alone, and a site's is that within a sphere whose radius is about 0.4 of its atom's shortest bond.", "A label such as Ti1 counts that element's sites, in the structure's order.", "The polarisation is averaged over about 0.1 eV.", "Moments that are too large can reverse the polarisation's sign, as they do in iron.", "In our tests r²SCAN made most magnetic metals' net moments too large, a few by over half. A weak moment can be several times too large, and even a large one may not be real."], "caution": "Some of these results are doubtful; see the notes after them.", "structure": {"cell": {"a": 6.151, "b": 8.651, "c": 8.743}, "sites": [["Ti", "2a", 0, 0, 0], ["Ti", "4c", 0.2533, 0, 0.2626], ["V", "2a", 0, 0, 0.5176], ["V", "2b", 0.5, 0, 0.0032], ["V", "2b", 0.5, 0, 0.5155], ["V", "4c", 0.2555, 0, 0.7548], ["V", "4d", 0, 0.2437, 0.7582], ["V", "4e", 0.5, 0.241, 0.7597], ["V", "8f", 0.2533, 0.2469, 0.5091]], "relaxed_in": "r²SCAN", "starting_structure": "a calculated one from the Alexandria database"}, "values": {"magnetic_order": "ferrimagnetic", "kind_of_order_is_decided_in_this_method": true, "net_moment_μB_per_formula_unit": 2.88, "magnetisation_T": 0.14, "site_moments_μB": {"Ti1": 0.75, "Ti2": [-0.13, -0.29], "V1": 1.33, "V2": -1.46, "V3": -1.33, "V4": [0.6, -0.85], "V5": -1.5, "V6": 1.3, "V7": [1.13, 0.96]}, "spin_polarisation_at_fermi_level_percent": 3, "list_of_orders": [{"order": "the ground state's order (spins opposed in half of the V4–V6 pairs at 2.57 Å and half of the V3–V4 pairs at 2.58 Å)", "energy_meV_per_magnetic_atom": -0.4}, {"order": "spins opposed in all of the V4–V6 pairs at 2.57 Å and none of the V3–V4 pairs at 2.58 Å", "energy_meV_per_magnetic_atom": 0}, {"order": "spins opposed in none of the V4–V6 pairs at 2.57 Å and all of the V3–V4 pairs at 2.58 Å", "energy_meV_per_magnetic_atom": 9.6}]}, "ground_state": {"method": "r²SCAN", "program": "dft", "energy_above_hull_meV_per_atom": 31}, "notes_on_the_results": {"notes": ["By their coarse meshes of k-points, the list's energies can be several meV off.", "Spins are opposed in half of the V4–V6 pairs at 2.57 Å and in half of the V3–V4 pairs at 2.58 Å.", "This is the lowest state found from 76 collinear starts. The list's distances and energies, per magnetic atom, are from rougher runs with fewer k-points, on one structure close to the final one. With the two compared states relaxed and with the full k-points, this state lies 37 meV per magnetic atom below the state that parallel spins led to. Some spins of a parallel start turned over by themselves, so there is no relaxed parallel state to compare with. The atoms that count as magnetic here are 1/3 of the Ti and all of the V.", "In its magnetic order, a distortion strains the crystal by up to 0.4% and shifts atoms by up to 0.03 Å, which is averaged out in the structure that is given."]}}